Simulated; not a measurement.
{"formula": "GaAs", "space_group": "F-43m", "property": "point defect", "of": {"defect": "Ni on Ga's site"}, "method": {"name": "HSE06 supercell at one k-point, with the atoms relaxed from where r²SCAN left them after a search in PBEsol, and corrected for its size, with r²SCAN's changes of energy in a larger supercell of 128 atoms", "program": "VASP 6.6.1, with our DFT code for the band gap and the permittivities, our DFT code for the step to the valence-band top, and pydefect 0.10.1 for the correction", "known_error": "Twelve levels of V to Ni in five semiconductors, none an oxide or halide, lay 0.2 eV too near the valence band on average and up to 0.75; those tests had no larger supercell and no relaxation in the hybrid. This method failed a later check on 3d metals on a host atom's site, though it would have passed without the cases in Ge. It missed 10 of 29 measured levels, and we allowed at most a fifth. With each missed one put at a band edge, it was off by 22% of the gap on average, and a guess of mid-gap by 22%. That leaves out 16 more, which it hadn't settled or hadn't been run for. Of the 14 in hosts other than Ge it missed 1, and was off by 9%, against that guess's 22%. Any check of this hybrid's levels against measurement, here or in the notes, used r²SCAN's step from the supercell's highest filled level to the valence-band top. None was repeated with the hybrid's own step, which is used here. That step is calculated in our DFT code, and is taken to be the same in VASP."}, "notes": ["Only the nearest neighbours are listed, so longer bonds may be left out."], "caution": "Some of these results are doubtful; see the notes after them.", "values": {"host_band_gap_eV": 1.35, "stable_charges": [0, -1, -2], "transition_levels": [{"charges": "0/-1", "above_valence_band_eV": null, "below_conduction_band_eV": null}, {"charges": "-1/-2", "above_valence_band_eV": 1.29, "below_conduction_band_eV": 0.06}]}, "measured": ["Measured on GaAs (F-43m): defect level above the valence band 1.13 eV (for Ni, double acceptor (2-/-), substitutional on cation site).", "Measured on GaAs (F-43m): defect level above the valence band 0.2 eV (for Ni, acceptor, Ni2+/Ni3+ level, Ga site, Hall effect and photoionization).", "Measured on GaAs (F-43m): defect level above the valence band 0.35 eV (single crystal, for Ni, acceptor, Ni on Ga site, Ni3+/Ni2+, Hall effect vs temperature).", "Measured on GaAs (F-43m): defect level below the conduction band 0.4 eV (for Ni, second acceptor, substitutional, listed for 0 K, DLTS)."], "structure": {"cell": {"a": 5.666}, "sites": [["Ga", "4a", 0, 0, 0], ["As", "4c", 0.25, 0.25, 0.25]], "relaxed_in": "r²SCAN", "starting_structure": "a measured one from the Crystallography Open Database"}, "ground_state": {"method": "r²SCAN", "program": "our DFT code", "energy_above_hull_meV_per_atom": 0, "magnetic_order": "none"}, "notes_on_the_results": {"notes": ["Charges from +1 to −3 were calculated, in a supercell of 54 atoms whose images lie 12.0 Å apart. There, at one mean-value k-point, away from Γ, VASP relaxed 22 defect structures with PBEsol, and then, with r²SCAN, the best at each charge that the defect held. A relaxation stops, often at its first step in the second functional, once it is predicted to gain under 4 meV more in the first or 8 meV in the second, and that gain is counted. One that runs out of steps may have up to 50 meV left. The size correction (after Kumagai and Oba) uses a static permittivity of 13.6.", "VASP then relaxed the perfect cell and five of the defect's structures in HSE06, on the same lattice. The perfect cell's atoms hardly moved. The valence-band top is the perfect cell's highest level, moved by HSE06's own step from its k-point to the true top, and the gap of 1.4 eV is HSE06's by our DFT code. The step from the perfect cell's highest filled level to the valence-band top is 0.21 eV, by two HSE06 runs in our DFT code on r²SCAN's structures: the perfect supercell at its one k-point, and the crystal's own cell on a k-mesh. Having only one k-point shifts that level, usually downwards through the exact exchange, and counting the step from it cancels that error.", "A carrier is widely spread in the hybrid. In so small a cell its exchange with itself and the size correction then make its level too deep, so that isn't settled. In our tests such acceptors came out 0.15 to 0.35 eV deeper than measured.", "With r²SCAN, VASP also relaxed the states that are stable or nearly so in a larger supercell, of 128 atoms whose images lie 16.0 Å apart, and corrected them likewise. That changed their energies by −0.06 eV at +1, −0.08 eV at 0, +0.03 eV at −1 and +0.06 eV at −2. HSE06 wasn't run in that cell, and its energies at those charges are given the same changes. A still larger cell might move a level by up to as much again, either way.", "As the Fermi level rises through the gap, the defect's charge goes from 0 to −1, then −2. (0/−1) isn't settled, and came out 0.21 eV above the valence-band top and 1.14 eV below the conduction-band bottom. (−1/−2) lies 1.29 eV above the valence-band top and 0.06 eV below the conduction-band bottom. No positive state was found to be stable in the gap.", "Counting from the valence-band top, the study from r²SCAN's energies, in the same gap, has (0/−1) at 0.38 eV; (−1/−2) at 1.22 eV.", "At a charge of −1, with two unpaired electrons and 81% of the atoms' spin on one Ni, it has 4 As at 2.36 to 2.39 Å, where Ga had 4 As at 2.45 Å. At a charge of −2, with one unpaired electron and 91% of the atoms' spin on one Ni, it has 4 As at 2.33 Å, where Ga had 4 As at 2.45 Å. At a charge of 0, with three unpaired electrons and 62% of the atoms' spin on one Ni, it has 4 As at 2.38 Å, where Ga had 4 As at 2.45 Å.", "In HSE06 some of the charge is in a band at a charge of +1, so that state is left out.", "The defect's own relaxation in HSE06 gained 0.04 eV at 0, 0.05 eV at −1, 0.05 eV at −2 and 0.00 eV at −3. At a charge of 0 a carrier has a wide orbital, which in so small a cell gains up to 0.11 eV too much by exchange with itself, so it may be bound that much less.", "The following capture's numbers are only for information, and aren't settled, since its level isn't. At a charge of 0 the defect can capture an electron from the conduction-band bottom, which frees 1.14 eV. The atoms then move, by 3.3 amu^½ Å in mass-weighted distance, and give 0.21 eV to phonons, so the emission peaks at 0.93 eV. Of that relaxation, 0.02 eV is the correction for the cell's size, mostly for the ions' polarisation beyond it. The motion and its forces are only those within the cell. By the forces that set off that motion, the phonons' mean energy is 18 meV, and so the Huang–Rhys factor is 12. That makes the band 0.15 eV wide at half its height in the cold, and 0.25 eV at 300 K. The two states' parabolas cross 1.0 eV up, which is the classical barrier to capture without light. Any error in HSE06's gap passes into these energies.", "Where Ni has a partly filled d or f shell, its levels are less sure, since its starting structures and spins come from semilocal functionals, and a hybrid too can misplace such a shell. That near the conduction-band bottom, and at so high a charge, (−1/−2) may not lie in the gap at all, given the error of the correction for the cell's size.", "In r²SCAN another spin lay about as low at a charge of 0. The hybrid may not have been run with that spin, so such a charge may be more stable than it seems here.", "The functionals r²SCAN, HSE06 and DD-RSH-CAM agree that this defect can turn negative (an acceptor level), but not on its charges: in r²SCAN and HSE06 it is stable at a charge of 0, −1 and −2; in DD-RSH-CAM at 0 and −1. A level counts here however deep it is, and needn't dope the crystal. Further charges may be stable in DD-RSH-CAM. The one level that can be compared is (−1/−2): r²SCAN and HSE06 put it 90% and 96% of the way up their gaps, and differ by 6% of the gap. Levels that aren't settled in HSE06 or DD-RSH-CAM are left out of this comparison, and the functionals may differ more on those. These results aren't independent: each hybrid starts from r²SCAN's structures and spins and tries no other charge, and r²SCAN takes HSE06's band edges. In this comparison HSE06's valence-band top rests on its own step from the supercell's k-point, and DD-RSH-CAM's on r²SCAN's, which can by itself part their levels.", "The remaining notes are on the crystal's structure and ground state.", "At its size, the gap in r²SCAN is typically 20 to 40% too narrow, by our tests, and can be under half the real one."]}, "run_times": {"this_property": ["Our DFT code, r²SCAN single point (2 atoms, 6×6×6 k-mesh): 3 s on 4 vCPUs (AMD EPYC).", "Our DFT code, HSE06 single point with band energies (2 atoms, 7×7×7 k-mesh, bands at 1 k-point): 8 s on 16 vCPUs (AMD EPYC).", "Our DFT code, r²SCAN single point with band energies (2 atoms, 7×7×7 k-mesh, bands at 4 k-points): 4 s on 4 vCPUs (AMD EPYC).", "Our DFT code, r²SCAN DFPT Γ-point phonons, permittivity and Born charges with their ground state (2 atoms, 8×8×8 k-mesh, further k-points of its own for the field's response): 16 s on 4 vCPUs (Intel Xeon).", "pydefect, finite-size charge corrections, 33 runs: 1 to 3 s each on 4 vCPUs (AMD EPYC), summing to 66 s.", "Our DFT code, HSE06 single point of the perfect supercell for the step to the valence-band top (54 atoms, 1 k-point): 38 s on 16 vCPUs (Intel Xeon).", "Our DFT code, HSE06 single point with band edges for the step to the valence-band top (2 atoms, 576 k-points): 17 s on 16 vCPUs (Intel Xeon).", "Its runs, timed or not, include those on the perfect crystal, and the semilocal search for the defect's structures."]}}